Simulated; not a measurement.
{"formula": "KSc2F7", "space_group": "Cmmm", "property": "point defect", "of": {"defect": "Mg on Sc's site"}, "method": {"name": "DD-RSH-CAM supercell at one k-point, with the atoms held where r²SCAN left them after a search in PBEsol, and corrected for its size", "program": "VASP 6.6.1, with our DFT code for the band gap and the permittivities, and pydefect 0.10.1 for the correction", "known_error": "Four deep acceptors' levels were 0.4 to 1.2 eV deeper than measured."}, "notes": ["Charges from +1 to −1 were calculated, in a supercell of 60 atoms whose images lie 10.2 Å apart. There, at one mean-value k-point, away from Γ, VASP relaxed ten defect structures with PBEsol, and then, with r²SCAN, the best at each charge that the defect held. A relaxation stops, often at its first step in the second functional, once it is predicted to gain under 4 meV more in the first or 8 meV in the second, and that gain is counted. One that runs out of steps may have up to 50 meV left. The size correction (after Kumagai and Oba) uses a static permittivity of 7.5 to 11.6 by axis.", "Only the nearest neighbours are listed, so longer bonds may be left out.", "In our tests on seven alkali halides, DD-RSH-CAM's gap was within 0.45 eV of the measured one in five, and 0.8 and 1.3 eV too wide in the two fluorides. So this gap may be too wide, and levels may lie nearer one edge or both than is given.", "The remaining notes are on the crystal's structure and ground state.", "The gap of a halide in r²SCAN is typically 25 to 35% too narrow, by our tests."], "values": {"host_band_gap_eV": 12.92, "stable_charges": [0, -1], "further_charges_may_be_stable": true, "transition_levels": [{"charges": "0/-1", "above_valence_band_eV": 4.45, "below_conduction_band_eV": 8.48}]}, "structure": {"cell": {"a": 6.525, "b": 10.59, "c": 4.043}, "sites": [["K", "2a", 0, 0, 0], ["Sc", "4j", 0, 0.3068, 0.5], ["F", "2c", 0.5, 0, 0.5], ["F", "4i", 0, 0.2968, 0], ["F", "8q", 0.1893, 0.1444, 0.5]], "relaxed_in": "r²SCAN", "starting_structure": "a calculated one from the Materials Project"}, "ground_state": {"method": "r²SCAN", "program": "our DFT code", "energy_above_hull_meV_per_atom": 0, "magnetic_order": "none"}, "notes_on_the_results": {"notes": ["VASP then ran DD-RSH-CAM on three of the defect's structures and on the perfect cell, with the atoms held. Those are the states that were stable in r²SCAN or might become so, and the hybrid hasn't tested any other charge. The valence-band top is the perfect cell's highest level, moved by r²SCAN's step from its k-point to the true top, and the gap of 12.9 eV is DD-RSH-CAM's by our DFT code. DD-RSH-CAM's share of exact exchange falls from 100% at short range to 44% at long range, which is the inverse of the crystal's electronic permittivity, and is half way between at 0.3 Å.", "As the Fermi level rises through the gap, the defect's charge goes from 0 to −1. (0/−1) lies 4.45 eV above the valence-band top and 8.48 eV below the conduction-band bottom. No positive state was found to be stable in the gap (but no starting structure put a second hole into the first one's distortion).", "Counting from the valence-band top, the study from r²SCAN's energies, in HSE06's gap of 8.3 eV, has (0/−1) at 3.10 eV. That puts (0/−1) 5.24 eV below HSE06's conduction-band bottom. That study's energy at a charge of 0 isn't plain r²SCAN's, whose self-interaction tends to spread a carrier. The trapped hole's energy is taken from its orbital, as calculated in the same structure without that carrier.", "At a charge of −1, it has 7 F at 1.99 to 2.16 Å, where Sc had 7 F at 2.02 to 2.12 Å. At a charge of 0, with one unpaired electron and 97% of the atoms' spin on two F, it has 7 F at 1.95 to 2.31 Å, where Sc had 7 F at 2.02 to 2.12 Å, and lies 0.3 Å off the site.", "With self-interaction taken out, the study in r²SCAN traps a hole 3.10 eV from the valence-band top, at a charge of 0. Methods can differ by half an eV or more on such a carrier, even on one structure."]}, "run_times": {"this_property": ["Our DFT code, r²SCAN DFPT permittivity and Born charges with their ground state (10 atoms, 72 k-points, further k-points of its own for the field's response): 9 s on 16 vCPUs (AMD EPYC).", "Our DFT code, RPA@r²SCAN dielectric matrix at one q-point with its ground state (10 atoms, 4 k-points, 1,254 empty bands, 150 eV screening cutoff): 17 s on 16 vCPUs (Intel Xeon).", "Our DFT code, DD-RSH-CAM single point (10 atoms, 45 k-points): 19 s on 16 vCPUs (Intel Xeon).", "Our DFT code, DD-RSH-CAM's screened stand-in single point with band energies (10 atoms, 45 k-points, bands at 3 k-points): 32 s on 16 vCPUs (AMD EPYC).", "Our DFT code, r²SCAN single point (10 atoms, 72 k-points): 8 s on 4 vCPUs (Intel Xeon).", "Our DFT code, HSE06 single point with band energies (10 atoms, 45 k-points, bands at 3 k-points): 15 s on 16 vCPUs (Intel Xeon).", "Our DFT code, r²SCAN single point with band energies (10 atoms, 175 k-points, bands at 4 k-points): 14 s on 4 vCPUs (Intel Xeon).", "Our DFT code, r²SCAN DFPT Γ-point phonons, permittivity and Born charges with their ground state (10 atoms, 72 k-points, further k-points of its own for the field's response): 17 s on 16 vCPUs (AMD EPYC).", "pydefect, finite-size charge corrections, 20 runs: 2 to 3 s each on 4 vCPUs, summing to 44 s.", "Its runs, timed or not, include those on the perfect crystal, and the semilocal search for the defect's structures."]}}